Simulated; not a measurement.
{"series": "Rh on Al's site in different crystals", "what_changes": "the host, in order of its band gap", "about": "These values are gathered from the members' own records, and the series may have further members that aren't given here. A pair of members is compared in the methods that have both. The methods disagree on it if two put it in opposite orders, each by more than any stated margin, and it's otherwise too close to tell if one is within that margin. Signs are counted likewise. A percentage is null where the mean size is within the margin. Agreement between methods doesn't show that they're right.", "quantities": [{"quantity": "the donor level, at which it stops being positive, in eV below the conduction-band bottom", "methods_and_checks": ["Each member is one guest atom in a supercell at one k-point, corrected for the cell's size, and usually by a larger cell in r²SCAN, which in narrow gaps has four. With VASP its structures were searched for in PBEsol and relaxed in r²SCAN, with rVV10 where that is named. The hybrids HSE06 and DD-RSH-CAM, in our DFT code, start mainly from those and from each other's, and r²SCAN's levels are set against HSE06's band edges, so the three aren't independent. Spin–orbit coupling is left out. Where an element has several sites, members may be on different ones. A value that isn't settled is left out, and the members' own records have further doubts. On 104 measured levels r²SCAN was 14% of the gap off on average, which passed our mark. It missed on 3d metals on a site and in Ge. On 105 measured levels HSE06 was 13% of the gap off on average, which passed our mark. It missed on 3d metals on a site, on interstitials and in Ge. On 98 measured levels DD-RSH-CAM was 16% of the gap off on average, which passed our mark. It missed on 3d metals on a site, on interstitials, in Ge, on single acceptors, on interstitial hydrogen and on 3d metals. The tests of the method as it's run here weren't blind: the calculation, and our rules for which values count, were refined after results on those cases had been seen, though nothing was fitted to them. In earlier blind tests against measurement, all three passed our mark on hydrogen and missed it on single donors, and r²SCAN passed it on 3d metals and missed it on single acceptors. A level in the gap is never negative, so the tally of signs says nothing here."], "members": [{"member": "In3AlAs4 (P-43m)", "r²SCAN+rVV10": 0.5, "HSE06": 0.6, "DD-RSH-CAM": 0.76}, {"member": "GaAlSb2 (P-4m2)", "r²SCAN+rVV10": 0.68, "HSE06": 0.84, "DD-RSH-CAM": 0.91}, {"member": "Al2SbAs (P-4m2)", "r²SCAN+rVV10": 0.99, "HSE06": 1.21, "DD-RSH-CAM": 1.28}, {"member": "Ga7AlAs8 (F-43m)", "note": "It is (+1/−1) in DD-RSH-CAM.", "r²SCAN": 0.9, "HSE06": 0.98, "DD-RSH-CAM": 1.22}, {"member": "Al4Sb3As (P-43m)", "r²SCAN+rVV10": 0.93, "HSE06": 1.11, "DD-RSH-CAM": 1.14}, {"member": "Ga3AlAs4 (P-43m)", "r²SCAN": 1.02, "HSE06": 1.13, "DD-RSH-CAM": 1.34}, {"member": "Al8SbAs7 (F-43m)", "r²SCAN": 1.01, "HSE06": 1.21, "DD-RSH-CAM": 1.28}, {"member": "AlSb (F-43m)", "r²SCAN+rVV10": 1.19}, {"member": "GaAlAs2 (P-4m2)", "r²SCAN": 1.28, "HSE06": 1.38, "DD-RSH-CAM": 1.57}, {"member": "AlAs (F-43m)", "note": "It rests on a trapped carrier's orbital in r²SCAN. It has no larger supercell.", "r²SCAN": 1.34, "HSE06": 1.55, "DD-RSH-CAM": 1.64}, {"member": "InAl3As4 (P-43m)", "note": "It rests on a trapped carrier's orbital in r²SCAN.", "r²SCAN": 1.5, "HSE06": 1.66, "DD-RSH-CAM": 1.72}, {"member": "Ga3AlP4 (P-43m)", "note": "It is (+1/−1) in r²SCAN and DD-RSH-CAM.", "r²SCAN": 1.31, "HSE06": 1.42, "DD-RSH-CAM": 1.5}, {"member": "InAlP2 (P-4m2)", "r²SCAN": 1.66, "HSE06": 1.83, "DD-RSH-CAM": 1.9}, {"member": "AlP (F-43m)", "note": "It rests on a trapped carrier's orbital in r²SCAN. It has no larger supercell.", "r²SCAN": 1.36, "HSE06": 1.56, "DD-RSH-CAM": 1.67}, {"member": "GaAl3P4 (P-43m)", "r²SCAN": 1.38, "HSE06": 1.51, "DD-RSH-CAM": 1.63}, {"member": "InAl3P4 (P-43m)", "r²SCAN": 1.59, "HSE06": 1.75, "DD-RSH-CAM": 1.81}, {"member": "YAl3N4 (Cm)", "r²SCAN": 2.21, "HSE06": 2.45, "DD-RSH-CAM": 2.77}, {"member": "LaAlO3 (R-3c)", "r²SCAN": 3.63, "HSE06": 4.04, "DD-RSH-CAM": 4.5}, {"member": "Y3Al5O12 (Ia-3d)", "r²SCAN": 4.16, "HSE06": 4.46, "DD-RSH-CAM": 5.38}, {"member": "Al2O3 (R-3c)", "r²SCAN": 6.16, "HSE06": 6.52, "DD-RSH-CAM": 7.46}]}, {"quantity": "the acceptor level, at which it turns negative, in eV above the valence-band top", "methods_and_checks": ["Each member is one guest atom in a supercell at one k-point, corrected for the cell's size, and usually by a larger cell in r²SCAN, which in narrow gaps has four. With VASP its structures were searched for in PBEsol and relaxed in r²SCAN, with rVV10 where that is named. The hybrids HSE06 and DD-RSH-CAM, in our DFT code, start mainly from those and from each other's, and r²SCAN's levels are set against HSE06's band edges, so the three aren't independent. Spin–orbit coupling is left out. Where an element has several sites, members may be on different ones. A value that isn't settled is left out, and the members' own records have further doubts. On 104 measured levels r²SCAN was 14% of the gap off on average, which passed our mark. It missed on 3d metals on a site and in Ge. On 105 measured levels HSE06 was 13% of the gap off on average, which passed our mark. It missed on 3d metals on a site, on interstitials and in Ge. On 98 measured levels DD-RSH-CAM was 16% of the gap off on average, which passed our mark. It missed on 3d metals on a site, on interstitials, in Ge, on single acceptors, on interstitial hydrogen and on 3d metals. The tests of the method as it's run here weren't blind: the calculation, and our rules for which values count, were refined after results on those cases had been seen, though nothing was fitted to them. In earlier blind tests against measurement, all three passed our mark on hydrogen and missed it on single donors, and r²SCAN passed it on 3d metals and missed it on single acceptors. A level in the gap is never negative, so the tally of signs says nothing here."], "members": [{"member": "In3AlAs4 (P-43m)", "r²SCAN+rVV10": 0.81, "HSE06": 0.71, "DD-RSH-CAM": 0.59}, {"member": "GaAlSb2 (P-4m2)", "r²SCAN+rVV10": 0.72, "HSE06": 0.63, "DD-RSH-CAM": 0.51}, {"member": "Al2SbAs (P-4m2)", "r²SCAN+rVV10": 1.17, "HSE06": 1.07, "DD-RSH-CAM": 1.05}, {"member": "Ga7AlAs8 (F-43m)", "note": "It is (+1/−1) in DD-RSH-CAM.", "r²SCAN": 0.7, "HSE06": 0.57, "DD-RSH-CAM": 0.49}, {"member": "Al4Sb3As (P-43m)", "r²SCAN+rVV10": 1.06, "HSE06": 0.93, "DD-RSH-CAM": 0.83}, {"member": "Ga3AlAs4 (P-43m)", "r²SCAN": 0.77, "HSE06": 0.72, "DD-RSH-CAM": 0.6}, {"member": "Al8SbAs7 (F-43m)", "r²SCAN": 1.24, "HSE06": 1.13, "DD-RSH-CAM": 1.13}, {"member": "AlSb (F-43m)", "r²SCAN+rVV10": 0.94, "HSE06": 0.8, "DD-RSH-CAM": 0.66}, {"member": "GaAlAs2 (P-4m2)", "r²SCAN": 0.97, "HSE06": 0.85, "DD-RSH-CAM": 0.78}, {"member": "AlAs (F-43m)", "note": "It has no larger supercell."}, {"member": "InAl3As4 (P-43m)", "r²SCAN": 1.2, "HSE06": 1.1, "DD-RSH-CAM": 0.91}, {"member": "Ga3AlP4 (P-43m)", "note": "It is (+1/−1) in r²SCAN and DD-RSH-CAM.", "r²SCAN": 0.97, "HSE06": 0.88, "DD-RSH-CAM": 0.88}, {"member": "InAlP2 (P-4m2)", "r²SCAN": 1.19, "HSE06": 1.08, "DD-RSH-CAM": 1.0}, {"member": "AlP (F-43m)", "note": "It has no larger supercell.", "r²SCAN": 1.67, "HSE06": 1.54, "DD-RSH-CAM": 1.46}, {"member": "GaAl3P4 (P-43m)", "r²SCAN": 1.36, "HSE06": 1.23, "DD-RSH-CAM": 1.2}, {"member": "InAl3P4 (P-43m)", "r²SCAN": 1.6, "HSE06": 1.49, "DD-RSH-CAM": 1.35}, {"member": "YAl3N4 (Cm)", "r²SCAN": 2.33, "HSE06": 2.14, "DD-RSH-CAM": 2.3}, {"member": "LaAlO3 (R-3c)", "r²SCAN": 4.63, "HSE06": 4.49, "DD-RSH-CAM": 5.04}, {"member": "Y3Al5O12 (Ia-3d)", "r²SCAN": 5.05, "HSE06": 4.93, "DD-RSH-CAM": 5.88}, {"member": "Al2O3 (R-3c)", "r²SCAN": 5.58, "HSE06": 5.35, "DD-RSH-CAM": 6.35}]}, {"quantity": "formation energy from the elements at 0 K, with the Fermi level in mid-gap, in eV", "methods_and_checks": ["The guest comes from its element at 0 K, and any atom that it replaces returns to its own, so no compound limits their chemical potentials. The Fermi level is in the middle of HSE06's gap, and each method has its own lowest charge there. The elements have r²SCAN's structures and magnetic orders in each method, but for weak moments and moves worth under 0.05 eV, and any change that r²SCAN found in a larger supercell is added in each. Unless it's noted otherwise, the r²SCAN and rev-vdW-DF2 values are VASP's, shifted by our DFT code's difference from it on single points in r²SCAN. The HSE06 value comes from the same code and supercells as its levels, with no dispersion forces. The rev-vdW-DF2 value comes from single points in VASP on r²SCAN's structures and spins, at each charge within 0.5 eV of the lowest in r²SCAN. HSE06's and rev-vdW-DF2's formation energies haven't been checked against measurements."], "members": [{"member": "In3AlAs4 (P-43m)", "note": "The charge in mid-gap is +1 in r²SCAN+rVV10, 0 in HSE06, +1 in rev-vdW-DF2. HSE06's value rests on elemental Rh, and a hybrid is poorly suited to a metal with partly filled d bands.", "r²SCAN+rVV10": 2.4, "HSE06": 2.1, "rev-vdW-DF2": 2.14}, {"member": "GaAlSb2 (P-4m2)", "note": "HSE06's value rests on elemental Rh, and a hybrid is poorly suited to a metal with partly filled d bands.", "r²SCAN+rVV10": 1.69, "HSE06": 1.43, "rev-vdW-DF2": 1.49}, {"member": "Al2SbAs (P-4m2)", "note": "HSE06's value rests on elemental Rh, and a hybrid is poorly suited to a metal with partly filled d bands.", "r²SCAN+rVV10": 1.71, "HSE06": 1.31, "rev-vdW-DF2": 1.6}, {"member": "Ga7AlAs8 (F-43m)", "note": "The charge in mid-gap is −1 in r²SCAN, −1 in HSE06, 0 in rev-vdW-DF2. HSE06's value rests on elemental Rh, and a hybrid is poorly suited to a metal with partly filled d bands.", "r²SCAN": 2.3, "HSE06": 2.0, "rev-vdW-DF2": 2.11}, {"member": "Al4Sb3As (P-43m)", "note": "HSE06's value rests on elemental Rh, and a hybrid is poorly suited to a metal with partly filled d bands.", "r²SCAN+rVV10": 1.79, "HSE06": 1.41, "rev-vdW-DF2": 1.69}, {"member": "Ga3AlAs4 (P-43m)", "note": "The charge in mid-gap is −1 in r²SCAN, −1 in HSE06, 0 in rev-vdW-DF2. HSE06's value rests on elemental Rh, and a hybrid is poorly suited to a metal with partly filled d bands.", "r²SCAN": 2.28, "HSE06": 1.96, "rev-vdW-DF2": 2.21}, {"member": "Al8SbAs7 (F-43m)", "note": "HSE06's value rests on elemental Rh, and a hybrid is poorly suited to a metal with partly filled d bands.", "r²SCAN": 2.12, "HSE06": 1.81, "rev-vdW-DF2": 2.0}, {"member": "AlSb (F-43m)", "note": "The charge in mid-gap is 0 in r²SCAN+rVV10, −1 in HSE06, 0 in rev-vdW-DF2. HSE06's value rests on elemental Rh, and a hybrid is poorly suited to a metal with partly filled d bands.", "r²SCAN+rVV10": 2.0, "HSE06": 1.61, "rev-vdW-DF2": 1.85}, {"member": "GaAlAs2 (P-4m2)", "note": "The charge in mid-gap is 0 in r²SCAN, −1 in HSE06, 0 in rev-vdW-DF2. HSE06's value rests on elemental Rh, and a hybrid is poorly suited to a metal with partly filled d bands.", "r²SCAN": 2.37, "HSE06": 2.06, "rev-vdW-DF2": 2.33}, {"member": "AlAs (F-43m)", "note": "HSE06's value rests on elemental Rh, and a hybrid is poorly suited to a metal with partly filled d bands. It has no larger supercell.", "r²SCAN": 2.42, "HSE06": 2.08, "rev-vdW-DF2": 2.28}, {"member": "InAl3As4 (P-43m)", "note": "HSE06's value rests on elemental Rh, and a hybrid is poorly suited to a metal with partly filled d bands.", "r²SCAN": 2.42, "HSE06": 2.09, "rev-vdW-DF2": 2.28}, {"member": "Ga3AlP4 (P-43m)", "note": "HSE06's value rests on elemental Rh, and a hybrid is poorly suited to a metal with partly filled d bands.", "r²SCAN": 2.22, "HSE06": 1.95, "rev-vdW-DF2": 2.34}, {"member": "InAlP2 (P-4m2)", "note": "The charge in mid-gap is 0 in r²SCAN, −1 in HSE06, 0 in rev-vdW-DF2. HSE06's value rests on elemental Rh, and a hybrid is poorly suited to a metal with partly filled d bands.", "r²SCAN": 2.19, "HSE06": 1.91, "rev-vdW-DF2": 2.11}, {"member": "AlP (F-43m)", "note": "HSE06's value rests on elemental Rh, and a hybrid is poorly suited to a metal with partly filled d bands. It has no larger supercell.", "r²SCAN": 2.34, "HSE06": 2.08, "rev-vdW-DF2": 2.28}, {"member": "GaAl3P4 (P-43m)", "note": "HSE06's value rests on elemental Rh, and a hybrid is poorly suited to a metal with partly filled d bands.", "r²SCAN": 2.46, "HSE06": 2.23, "rev-vdW-DF2": 2.52}, {"member": "InAl3P4 (P-43m)", "note": "HSE06's value rests on elemental Rh, and a hybrid is poorly suited to a metal with partly filled d bands.", "r²SCAN": 2.34, "HSE06": 2.08, "rev-vdW-DF2": 2.27}, {"member": "YAl3N4 (Cm)", "note": "HSE06's value rests on elemental Rh, and a hybrid is poorly suited to a metal with partly filled d bands.", "r²SCAN": 5.4, "HSE06": 5.08, "rev-vdW-DF2": 5.47}, {"member": "LaAlO3 (R-3c)", "note": "HSE06's value rests on elemental Rh, and a hybrid is poorly suited to a metal with partly filled d bands.", "r²SCAN": 6.6, "HSE06": 6.01, "rev-vdW-DF2": 6.61}, {"member": "Y3Al5O12 (Ia-3d)", "note": "HSE06's value rests on elemental Rh, and a hybrid is poorly suited to a metal with partly filled d bands.", "r²SCAN": 6.42, "HSE06": 5.78, "rev-vdW-DF2": 6.47}, {"member": "Al2O3 (R-3c)", "note": "HSE06's value rests on elemental Rh, and a hybrid is poorly suited to a metal with partly filled d bands.", "r²SCAN": 6.64, "HSE06": 6.03, "rev-vdW-DF2": 6.71}], "agreement": {"margin": 0.1, "all methods": {"on_each_member's_sign": {"agree": 20, "disagree": 0}, "on_each_pair's_order": {"agree": 141, "disagree": 2, "too_close_to_tell": 47}}, "rev-vdW-DF2 against HSE06": {"on_each_member's_sign": {"agree": 20, "disagree": 0}, "on_each_pair's_order": {"agree": 145, "disagree": 2, "too_close_to_tell": 43}, "mean_difference": 0.287, "mean_absolute_difference_as_percent_of_the_mean_size": 10.8, "mean_absolute_difference_in_changes_between_members_as_percent_of_their_mean_size": 13.0}, "r²SCAN against HSE06": {"on_each_member's_sign": {"agree": 15, "disagree": 0}, "on_each_pair's_order": {"agree": 75, "disagree": 0, "too_close_to_tell": 30}, "mean_difference": 0.358, "mean_absolute_difference_as_percent_of_the_mean_size": 11.9, "mean_absolute_difference_in_changes_between_members_as_percent_of_their_mean_size": 8.2}, "r²SCAN+rVV10 against HSE06": {"on_each_member's_sign": {"agree": 5, "disagree": 0}, "on_each_pair's_order": {"agree": 7, "disagree": 0, "too_close_to_tell": 3}, "mean_difference": 0.346, "mean_absolute_difference_as_percent_of_the_mean_size": 22.0, "mean_absolute_difference_in_changes_between_members_as_percent_of_their_mean_size": 20.8}}}]}